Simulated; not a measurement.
{"formula": "SrIr2Sb2", "space_group": "P2_1/m", "property": "orbital make-up of the electronic states", "method": {"name": "r²SCAN, with Löwdin's projections of the states", "program": "our DFT code", "known_error": "In our tests on 61 crystals, our DFT code and VASP agreed within 0.05 eV on a centre and 1 point on a share nine times in ten, but another choice of orbitals often changes a share by 10 to 60% of itself, and typically moves a centre by 0.1 eV, or by 0.3 for an early metal's d and 0.7 for a metal's p."}, "notes": ["Our DFT code projects the states on free atoms' orbitals, made orthogonal by Löwdin's method, and our own script averages over energy, so counts and shares are approximate.", "A shell's centre is the mean energy of the middle 80% of its filled states, over all its element's atoms, and its marks are the means around their 10% and 90% points. Its count includes its share of the bonds, so a formally empty shell has one too.", "Energies are from the Fermi level, and states are counted down to −12 eV, or −17 for Sb 5s and Sb 5p. A shell may have gaps between its marks, so its centre is a mean and needn't be a level. Weight in a distant band can pull a mark far out, and the centre too.", "Densities of states are of both spins, and are converged to about 5%, except beside narrow peaks and in dips. Those at the Fermi level are averaged over about 0.1 eV, so beside a steep edge they take in its tail.", "The rest of the states lies in shells that aren't named, such as most elements' outer s, or in no orbital, as between the atoms. Most metals' empty p shells aren't projected on, so their neighbours' counts and shares take in part of that weight.", "The empty d shell of Sr is projected on for the shares, and not for the counts.", "The d shell of Sr is wide enough to take in part of the neighbours' states, so its weight at the Fermi level can be too high.", "These states are calculated without spin–orbit coupling, which would split Ir 5d and Sb 5p."], "values": {"filled_shells": {"Ir 5d": {"electrons_per_atom": 8.3, "centre_eV": -2.71, "lower_mark_eV": -4.9, "upper_mark_eV": -1.0}, "Sb 5s": {"electrons_per_atom": 1.6, "centre_eV": -10.26, "lower_mark_eV": -11.7, "upper_mark_eV": -5.0}, "Sb 5p": {"electrons_per_atom": 3.5, "centre_eV": -4.09, "lower_mark_eV": -6.3, "upper_mark_eV": -0.9}}, "states_at_the_fermi_level_per_eV_per_atom": 0.5, "mean_states_per_eV_per_atom_in_ranges_from_the_fermi_level": {"−1.5 to 0 eV": 0.61, "−0.3 to 0 eV": 0.57, "0 to 0.3 eV": 0.42, "0 to 1.5 eV": 0.43}, "shares_at_the_fermi_level_percent": {"Ir 5d": 49, "Sb 5p": 26, "Sr 4d": 13, "Sb 5s": 3, "the rest": 9}, "states_at_the_fermi_level_per_eV_per_atom_of_its_element": {"Sr 4d": 0.33, "Ir 5d": 0.61, "Sb 5s": 0.034, "Sb 5p": 0.32}}, "structure": {"cell": {"a": 4.7, "b": 4.602, "c": 10.313, "beta": 92.07}, "sites": [["Sr", "2e", 0.2399, 0.25, 0.2492], ["Ir", "2e", 0.2621, 0.25, 0.6218], ["Ir", "2e", 0.8101, 0.25, 0.0043], ["Sb", "2e", 0.2929, 0.25, 0.8775], ["Sb", "2e", 0.7525, 0.25, 0.5026]], "relaxed_in": "r²SCAN", "starting_structure": "a calculated one from the Open Quantum Materials Database"}, "ground_state": {"method": "r²SCAN", "program": "our DFT code", "energy_above_hull_meV_per_atom": 26, "magnetic_order": "none"}, "notes_on_the_results": {"notes": ["Within 1.5 eV of the Fermi level the density of states, per eV and atom and averaged over about 0.1 eV, is highest (0.72) at the lower end of that range. Within 1.5 eV of the Fermi level it is lowest (0.24) at the upper end of that range."]}, "run_times": {"this_property": ["Our DFT code, r²SCAN single point with density of states, 2 runs (10 atoms, 256 k-points, 1,372-point k-mesh for the density of states): 41 to 44 s each on 16 vCPUs (AMD EPYC).", "Of these, the runs added for the analysis of the shells (methods run: r²SCAN) used 11 vCPU-minutes.", "Of these, the runs added for the analysis of the Fermi level (methods run: r²SCAN) used 12 vCPU-minutes.", "A calculation may also rest on runs that weren't added for it."]}}